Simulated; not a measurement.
{"material": "amorphous Al₀.₈Zr₀.₂O₁.₆ on 4H-SiC", "family": "amorphous insulators on GaN and silicon carbide", "design": {"channel": "4H-SiC", "host": "Al", "guest": "Zr", "share": 0.2, "nitrogen": 0}, "what": "one cell of amorphous Al₀.₈Zr₀.₂O₁.₆", "formula": "Al36Zr9O72", "method": "Quenched from the melt with the learned potential PET-MAD, which also gave the vibrations, and relaxed with its cell in r²SCAN (our DFT code). The gap with vibrations is from one snapshot, so its difference from the gap at rest is noisy. A gap is at Γ. It passes over one filled level for every 20 anions, and up to as many empty ones that are spread over fewer than ten atoms. The number of empty levels that are passed over is 1 in r²SCAN, 1 in HSE06, and in dielectric-dependent PBE0 2 at rest and 0 in the snapshot. So those four gaps may not all end on the same level. With no empty level passed over in each, and the same filled ones, the gaps would be 4.13, 5.34, 7.03 and 6.78 eV. Our DFT code is version 0.2.0, and VASP is version 6.6.1, in our patched build r10. PET-MAD gives forces in two ways, as the gradient of its energy and by a quicker direct prediction, which needn't agree with it. This cell was quenched with the gradient, and the glasses in the method's own check against measurements with the direct forces. The optical permittivity is from r²SCAN in VASP.", "check_against_measurements": {"summary": "Barriers for holes were compared with 18 photoemission values from three groups, mostly of simple oxides on GaN. A change of insulator within one group's values was 0.63 eV off, against 1.03 eV for predicting no change, but among the metal oxides alone it was hardly better than predicting no change. Barriers for electrons failed the same check (1.6 eV off, no better than no change), and oxynitrides, the interface's own dipole and the other properties are unchecked.", "properties": {"barrier for holes": {"bar": "missed, with an error in a change of 0.63 eV, where 0.5 was allowed and predicting no change gives 1.03", "least_change_taken_as_resolved": "0.65 eV"}}, "failed": {"barrier for electrons": "an error in a change of 1.63 eV, against a bar of 0.50 and 1.60 for predicting no change"}}, "known_limit": "Against 12 measured cases on GaN and SiC, ten of this method's conduction edges were within about 0.8 eV, as often high as low. MgO's was about 3 eV too low, and that of an oxide of Al and Ti 1.5 eV too high. So a change in the barrier for electrons between insulators was no better than predicting none.", "caveats": ["By our own rule, a cell is partly crystallised if its cations' strongest Bragg peak is over half a perfect crystal's. Glassy ones have 0.15 to 0.4 of it, and some lie between.", "The hybrid's gaps of these glasses can miss those of real films by about 2 eV either way. Silica's is 9.9 eV against a measured 8.9 (Afanas'ev and Stesmans, 2000), and MgO's barriers on GaN are 2.3 eV for holes and 0.1 for electrons, against a measured 1.2 and 2.8 (Supardan and colleagues, 2019)."], "quench_ps": 14.1, "partly_crystallised": false, "density_g_cm3": 3.361, "optical_permittivity_zz": 2.94, "gap_ev": {"r2scan": 4.369, "hse06": 5.517, "dielectric_dependent_pbe0": 7.489, "dielectric_dependent_pbe0_with_vibrations": 6.779}, "cations": {"Al": {"anions_around": 4.417, "median_bond_angstrom": 1.803}, "Zr": {"anions_around": 6.444, "median_bond_angstrom": 2.135}}, "largest_force_left_ev_angstrom": 0.041, "structure_from_learned_potential": {"lattice_angstrom": [[11.333, 0.0, 0.0], [0.0, 11.333, 0.0], [0.0, 0.0, 11.333]], "sites_fractional": [["O", 0.6004, 0.1345, 0.1283], ["O", 0.7875, 0.2151, 0.3215], ["O", 0.78, 0.8224, 0.4653], ["O", 0.2479, 0.5532, 0.2006], ["O", 0.6637, 0.4874, 0.9586], ["O", 0.2353, 0.799, 0.1082], ["O", 0.6321, 0.277, 0.8956], ["Al", 0.0844, 0.9092, 0.5545], ["O", 0.3186, 0.6017, 0.9984], ["O", 0.0184, 0.9487, 0.4126], ["O", 0.5244, 0.3259, 0.7146], ["O", 0.8161, 0.464, 0.2531], ["O", 0.1009, 0.6252, 0.9458], ["O", 0.2041, 0.6003, 0.4586], ["Al", 0.8638, 0.7741, 0.8643], ["O", 0.6071, 0.6467, 0.3685], ["Al", 0.7162, 0.4767, 0.1091], ["Al", 0.5667, 0.4928, 0.3573], ["O", 0.1825, 0.1321, 0.2965], ["Zr", 0.1246, 0.1422, 0.6863], ["O", 0.7647, 0.3143, 0.0948], ["Al", 0.8557, 0.3139, 0.2205], ["Zr", 0.1317, 0.4148, 0.2134], ["Al", 0.7418, 0.4216, 0.5752], ["Al", 0.3928, 0.8136, 0.1298], ["O", 0.6654, 0.9585, 0.6577], ["Al", 0.4926, 0.0716, 0.0281], ["O", 0.7228, 0.2573, 0.5868], ["O", 0.8173, 0.0522, 0.1263], ["Al", 0.0916, 0.0844, 0.4055], ["Al", 0.7967, 0.504, 0.8705], ["Al", 0.6716, 0.2657, 0.7361], ["O", 0.1769, 0.0547, 0.5366], ["O", 0.3896, 0.9492, 0.0466], ["Zr", 0.8511, 0.0375, 0.6955], ["Zr", 0.4079, 0.4937, 0.1408], ["Al", 0.6507, 0.9382, 0.821], ["O", 0.2101, 0.3578, 0.3818], ["O", 0.9442, 0.4293, 0.858], ["O", 0.2779, 0.4271, 0.8146], ["Al", 0.5595, 0.4106, 0.867], ["O", 0.9544, 0.1957, 0.714], ["Al", 0.3712, 0.5297, 0.8791], ["O", 0.7829, 0.5652, 0.5143], ["O", 0.4187, 0.2514, 0.466], ["Al", 0.2758, 0.8995, 0.7343], ["O", 0.9064, 0.8417, 0.2372], ["O", 0.9291, 0.1904, 0.9593], ["O", 0.0453, 0.5762, 0.1435], ["Al", 0.2212, 0.4538, 0.6746], ["Al", 0.0625, 0.3458, 0.4679], ["Al", 0.1208, 0.7035, 0.816], ["Al", 0.8813, 0.5121, 0.3941], ["O", 0.3973, 0.1701, 0.9597], ["O", 0.5961, 0.429, 0.4963], ["O", 0.1386, 0.2513, 0.8331], ["O", 0.9989, 0.2635, 0.1848], ["Al", 0.4727, 0.3524, 0.5691], ["O", 0.7092, 0.6532, 0.1503], ["O", 0.5726, 0.8083, 0.8143], ["Al", 0.9851, 0.2804, 0.8439], ["Al", 0.9281, 0.8095, 0.395], ["O", 0.1212, 0.3917, 0.0295], ["O", 0.3079, 0.3281, 0.1618], ["O", 0.0183, 0.9858, 0.6751], ["O", 0.6635, 0.0131, 0.3444], ["Al", 0.8361, 0.2158, 0.477], ["Al", 0.0149, 0.5017, 0.9874], ["O", 0.0191, 0.7645, 0.5195], ["O", 0.733, 0.4258, 0.7383], ["O", 0.4148, 0.4846, 0.3372], ["O", 0.1277, 0.3454, 0.6106], ["O", 0.9055, 0.6584, 0.3434], ["Zr", 0.7365, 0.1683, 0.9838], ["O", 0.9866, 0.7578, 0.7812], ["Al", 0.2952, 0.4845, 0.4334], ["O", 0.8752, 0.3763, 0.4922], ["Al", 0.7003, 0.9578, 0.4899], ["O", 0.3483, 0.4518, 0.579], ["O", 0.7519, 0.142, 0.796], ["Zr", 0.2724, 0.2865, 0.9601], ["O", 0.4619, 0.6701, 0.1436], ["O", 0.4345, 0.4118, 0.9709], ["O", 0.8056, 0.9151, 0.8297], ["Zr", 0.2124, 0.9642, 0.9865], ["O", 0.8632, 0.538, 0.0233], ["Al", 0.6143, 0.668, 0.7727], ["O", 0.5148, 0.85, 0.2327], ["O", 0.6104, 0.0262, 0.9375], ["Al", 0.7124, 0.105, 0.2341], ["O", 0.0209, 0.4478, 0.3552], ["Al", 0.0311, 0.1521, 0.075], ["O", 0.1823, 0.142, 0.0338], ["O", 0.8177, 0.0602, 0.5204], ["O", 0.4151, 0.9206, 0.6917], ["O", 0.5466, 0.8956, 0.4812], ["O", 0.2033, 0.8258, 0.6173], ["O", 0.7649, 0.6539, 0.8223], ["Al", 0.1901, 0.6473, 0.0799], ["Al", 0.6959, 0.6908, 0.4928], ["Al", 0.9067, 0.9241, 0.1081], ["Al", 0.146, 0.6874, 0.5641], ["O", 0.5054, 0.5585, 0.8059], ["Al", 0.5876, 0.7085, 0.226], ["O", 0.1653, 0.603, 0.6977], ["O", 0.0008, 0.2008, 0.4556], ["Zr", 0.335, 0.2121, 0.3173], ["O", 0.5836, 0.4595, 0.2021], ["O", 0.604, 0.7083, 0.6182], ["O", 0.4179, 0.0624, 0.2944], ["Zr", 0.8859, 0.6692, 0.1643], ["Al", 0.5371, 0.8562, 0.6353], ["O", 0.8839, 0.7955, 0.0202], ["O", 0.2162, 0.0305, 0.8048], ["Al", 0.5161, 0.9597, 0.3425], ["O", 0.2239, 0.8171, 0.8602], ["O", 0.0407, 0.9886, 0.0643]]}, "structure_after_r2scan": {"lattice_angstrom": [[11.529, 0.003, -0.063], [0.003, 11.264, -0.064], [-0.063, -0.064, 11.201]], "sites_fractional": [["O", 0.6004, 0.1368, 0.1274], ["O", 0.7892, 0.2136, 0.3194], ["O", 0.7785, 0.8234, 0.4669], ["O", 0.2479, 0.5547, 0.2017], ["O", 0.6663, 0.4871, 0.959], ["O", 0.2408, 0.8013, 0.1097], ["O", 0.6309, 0.2745, 0.8956], ["Al", 0.0831, 0.9085, 0.5547], ["O", 0.3165, 0.5987, 0.9987], ["O", 0.0148, 0.9487, 0.4138], ["O", 0.5256, 0.3262, 0.714], ["O", 0.8171, 0.4633, 0.2529], ["O", 0.1019, 0.6247, 0.9471], ["O", 0.2092, 0.6045, 0.4552], ["Al", 0.8647, 0.7725, 0.8629], ["O", 0.6066, 0.6485, 0.3672], ["Al", 0.7146, 0.4767, 0.112], ["Al", 0.5648, 0.4949, 0.3584], ["O", 0.1809, 0.1298, 0.2973], ["Zr", 0.1236, 0.1402, 0.6889], ["O", 0.7659, 0.3147, 0.0936], ["Al", 0.8571, 0.3128, 0.2201], ["Zr", 0.1293, 0.4198, 0.2147], ["Al", 0.7396, 0.4206, 0.5738], ["Al", 0.3964, 0.8149, 0.1265], ["O", 0.6644, 0.9594, 0.6579], ["Al", 0.4946, 0.0733, 0.0245], ["O", 0.7206, 0.256, 0.5837], ["O", 0.8124, 0.0488, 0.1253], ["Al", 0.089, 0.0831, 0.4047], ["Al", 0.7965, 0.5033, 0.8708], ["Al", 0.6712, 0.2648, 0.7347], ["O", 0.1743, 0.0536, 0.5368], ["O", 0.3923, 0.9491, 0.0408], ["Zr", 0.8542, 0.0375, 0.6963], ["Zr", 0.4067, 0.4945, 0.1422], ["Al", 0.6553, 0.9373, 0.8203], ["O", 0.2098, 0.3593, 0.3807], ["O", 0.943, 0.4296, 0.8568], ["O", 0.2808, 0.4246, 0.8153], ["Al", 0.5607, 0.4096, 0.869], ["O", 0.9557, 0.1952, 0.7138], ["Al", 0.3743, 0.5289, 0.8789], ["O", 0.7804, 0.5653, 0.5148], ["O", 0.4185, 0.2522, 0.4628], ["Al", 0.2765, 0.8969, 0.7348], ["O", 0.9039, 0.8426, 0.2386], ["O", 0.9311, 0.1893, 0.9609], ["O", 0.0453, 0.5788, 0.1467], ["Al", 0.2222, 0.4522, 0.6751], ["Al", 0.066, 0.3439, 0.4668], ["Al", 0.1193, 0.7024, 0.8162], ["Al", 0.8803, 0.5118, 0.397], ["O", 0.3961, 0.1709, 0.9594], ["O", 0.5936, 0.4304, 0.4974], ["O", 0.1367, 0.2515, 0.836], ["O", 0.9994, 0.2647, 0.1876], ["Al", 0.4722, 0.3537, 0.5689], ["O", 0.7101, 0.6521, 0.1495], ["O", 0.5752, 0.8094, 0.8146], ["Al", 0.9854, 0.2807, 0.846], ["Al", 0.9246, 0.8101, 0.397], ["O", 0.1169, 0.3914, 0.0306], ["O", 0.3059, 0.3289, 0.1598], ["O", 0.0186, 0.9843, 0.6777], ["O", 0.6597, 0.0174, 0.3462], ["Al", 0.8365, 0.2155, 0.4768], ["Al", 0.0139, 0.5034, 0.9877], ["O", 0.0191, 0.7628, 0.5187], ["O", 0.7329, 0.4246, 0.7381], ["O", 0.415, 0.4867, 0.3382], ["O", 0.1297, 0.3432, 0.6107], ["O", 0.9018, 0.6584, 0.3451], ["Zr", 0.7385, 0.1681, 0.9828], ["O", 0.9858, 0.7539, 0.7813], ["Al", 0.2963, 0.4861, 0.4326], ["O", 0.8706, 0.3756, 0.4918], ["Al", 0.6983, 0.9593, 0.4911], ["O", 0.3473, 0.4512, 0.5798], ["O", 0.7564, 0.1444, 0.7956], ["Zr", 0.2727, 0.2869, 0.9624], ["O", 0.4644, 0.6703, 0.1399], ["O", 0.4378, 0.4129, 0.9723], ["O", 0.8077, 0.9152, 0.8302], ["Zr", 0.2146, 0.9649, 0.9891], ["O", 0.8648, 0.5392, 0.0228], ["Al", 0.615, 0.6673, 0.7734], ["O", 0.519, 0.8522, 0.228], ["O", 0.6111, 0.0286, 0.9339], ["Al", 0.7102, 0.1047, 0.2334], ["O", 0.0207, 0.4507, 0.3608], ["Al", 0.0348, 0.1534, 0.0763], ["O", 0.1833, 0.1419, 0.036], ["O", 0.8178, 0.0597, 0.5213], ["O", 0.4126, 0.914, 0.6887], ["O", 0.5469, 0.8958, 0.4802], ["O", 0.2009, 0.8255, 0.6167], ["O", 0.7645, 0.6541, 0.8219], ["Al", 0.192, 0.6489, 0.0809], ["Al", 0.6957, 0.6917, 0.4929], ["Al", 0.9077, 0.9253, 0.1089], ["Al", 0.1454, 0.6866, 0.5618], ["O", 0.5064, 0.5591, 0.8075], ["Al", 0.5896, 0.7092, 0.2227], ["O", 0.1636, 0.601, 0.6963], ["O", 0.9997, 0.2011, 0.4542], ["Zr", 0.3317, 0.2099, 0.3149], ["O", 0.5824, 0.4602, 0.2026], ["O", 0.6038, 0.7075, 0.6175], ["O", 0.4148, 0.06, 0.2909], ["Zr", 0.885, 0.6693, 0.1646], ["Al", 0.5365, 0.8556, 0.6352], ["O", 0.8857, 0.7949, 0.02], ["O", 0.2186, 0.0294, 0.806], ["Al", 0.5157, 0.9614, 0.3415], ["O", 0.2227, 0.8152, 0.86], ["O", 0.0404, 0.9898, 0.0682]]}, "run_times": ["r²SCAN and HSE06 on the channel's crystal in our DFT code (8 atoms): 8 s on 16 vCPUs (Intel Xeon).", "melt and quench of the insulator on the channel with PET-MAD, 10 runs (284 atoms): 899 to 1,147 s each on 16 vCPUs (AMD EPYC, Intel Xeon).", "r²SCAN relaxation of the stack in our DFT code, 10 runs (380 atoms): 129 to 370 s each on 16 vCPUs (AMD EPYC, Intel Xeon).", "melt, quench and vibrations of the glass with PET-MAD, on its energy's gradient, 6 runs (117 atoms): 4,792 to 5,523 s each on 4 vCPUs (AMD EPYC).", "r²SCAN relaxation of the glass in our DFT code, 6 runs (117 atoms): 91 to 323 s each on 16 vCPUs (AMD EPYC, Intel Xeon).", "levels of the glass in our DFT code, once with HSE06 and twice with dielectric-dependent PBE0, 6 runs (117 atoms): 148 to 467 s each on 16 vCPUs (AMD EPYC, Intel Xeon)."]}